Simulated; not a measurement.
{"formula": "YTiO3", "space_group": "Cc", "property": "phonon spectrum", "method": {"name": "harmonic phonons by finite displacements in r²SCAN+U", "program": "The DFT code for the forces and phonopy 4.13 for the interpolation, with our own scripts for the force constants and sums", "known_error": "In our tests of r²SCAN on magnetic insulators, mostly with a U, the highest optical frequency at Γ, without any longitudinal shift, was typically 1% from the measured one and at worst 35% (17 crystals), and the entropy, which lacks the spins' part, up to 22% too low (4)."}, "notes": ["The force constants are from frozen waves at 6 distinct wavevectors, on a superlattice that is at least 12 Å across.", "The LO–TO splitting is from Born charges and ε∞ found by perturbation theory with PBEsol+U, on the crystal as relaxed in PBEsol+U, with a U of 4 eV on Ti, so the longitudinal modes and the highest frequency are less sure than the rest.", "The sums over the modes are given whether or not the crystal survives to each temperature, and leave out anharmonicity, thermal expansion and the spins' part.", "An instability between the calculated wavevectors could be missed, as could a weak one to a uniform strain.", "The Debye temperature is that of a Debye spectrum with the same mean frequency, and can lie far from the usual one, which rests on the sound waves.", "The dispersion's lines are in the reciprocal axes of the conventional cell, and run from Γ up to the wave that doubles the primitive cell. A point with * is interpolated, which is least sure for the lowest branches, and can make a real mode imaginary. At ζ = 0 the longitudinal modes have their shift for that direction.", "Wavevectors q are in the reciprocal axes of the conventional cell.", "The remaining notes are on the crystal's structure and ground state.", "r²SCAN+U can choose the wrong magnetic order, or give one to a crystal that really has none.", "A U can give moments to a compound with one d electron that really has none, as it does the metal SrVO₃, and VO₂, whose ions really pair.", "With a U, an order of the d orbitals can distort a crystal far more than it really does."], "caution": "Some of these results are doubtful; see the notes after them.", "structure": {"cell": {"a": 10.591, "b": 6.117, "c": 11.811, "beta": 90.35}, "sites": [["Y", "4a", 0, 0.0021, 0], ["Y", "4a", 0.1618, 0.4982, 0.4586], ["Y", "4a", 0.3275, 0.0033, 0.0019], ["Ti", "4a", 0.1846, 0.1871, 0.7336], ["Ti", "4a", 0.3304, 0.3902, 0.2338], ["Ti", "4a", 0.4692, 0.1922, 0.734], ["O", "4a", 0.0047, 0.0045, 0.7166], ["O", "4a", 0.0064, 0.345, 0.0734], ["O", "4a", 0.158, 0.492, 0.2585], ["O", "4a", 0.1631, 0.1481, 0.9036], ["O", "4a", 0.1641, 0.193, 0.5625], ["O", "4a", 0.3184, 0.3535, 0.0717], ["O", "4a", 0.3299, 0.0105, 0.2122], ["O", "4a", 0.3444, 0.3228, 0.3923], ["O", "4a", 0.4808, 0.1782, 0.8961]], "relaxed_in": "r²SCAN+U (U = 1.4 eV on Ti)", "starting_structure": "a calculated one from the Alexandria database"}, "values": {"has_imaginary_modes": false, "highest_frequency_cm-1": 732, "optical_frequencies_at_gamma_cm-1": [90, 99, 105, 112, 122, 124, 132, 145, 149, 153, 181, 184, 185, 187, 193, 194, 198, 205, 207, 212, 216, 222, 225, 229, 231, 246, 248, 251, 257, 258, 275, 282, 291, 311, 311, 314, 319, 320, 325, 327, 335, 343, 345, 349, 357, 357, 368, 374, 375, 381, 395, 396, 404, 412, 414, 416, 426, 428, 435, 435, 441, 450, 462, 465, 468, 478, 478, 490, 494, 503, 511, 511, 517, 524, 528, 531, 534, 536, 545, 559, 563, 568, 585, 585, 671, 680, 730], "frequencies_at_zone_boundary_cm-1": {"q = (0, 0, 1/2)": [58, 58, 61, 61, 104, 104, 109, 109, 133, 133, 142, 142, 149, 149, 182, 182, 190, 190, 196, 196, 212, 212, 219, 219, 227, 227, 245, 245, 248, 248, 257, 257, 261, 261, 289, 289, 310, 310, 313, 313, 328, 328, 338, 338, 347, 347, 358, 358, 366, 366, 374, 374, 384, 384, 392, 392, 415, 415, 426, 426, 433, 433, 449, 449, 460, 460, 474, 474, 479, 479, 491, 491, 508, 508, 519, 519, 534, 534, 540, 540, 546, 546, 566, 566, 585, 585, 675, 675, 731, 731], "q = (1/2, 1/2, 1/2)": [84, 93, 106, 110, 116, 124, 127, 128, 132, 138, 143, 147, 154, 161, 168, 172, 173, 179, 184, 188, 195, 203, 213, 222, 231, 233, 236, 240, 242, 246, 254, 257, 268, 270, 285, 290, 315, 318, 324, 329, 332, 336, 338, 341, 351, 353, 358, 362, 368, 369, 372, 376, 383, 388, 391, 392, 395, 397, 403, 414, 435, 437, 443, 451, 453, 458, 461, 467, 470, 474, 482, 490, 498, 503, 506, 510, 512, 517, 552, 558, 565, 578, 582, 596, 604, 621, 635, 641, 647, 651], "q = (1/2, 1/2, 0)": [89, 98, 106, 111, 115, 118, 122, 132, 134, 141, 143, 147, 151, 156, 162, 167, 170, 176, 180, 192, 202, 205, 214, 219, 226, 232, 234, 239, 243, 252, 258, 266, 271, 274, 282, 292, 314, 317, 327, 329, 332, 335, 338, 340, 346, 348, 356, 362, 367, 369, 370, 372, 377, 384, 391, 394, 405, 407, 416, 422, 433, 437, 440, 450, 453, 455, 459, 466, 468, 473, 488, 490, 493, 498, 505, 508, 517, 527, 539, 555, 570, 575, 576, 592, 598, 627, 635, 644, 650, 652], "q = (1, 0, 0)": [98, 101, 109, 110, 120, 124, 129, 134, 136, 139, 142, 143, 151, 161, 164, 165, 172, 172, 184, 192, 201, 207, 211, 217, 220, 229, 231, 242, 246, 246, 254, 269, 275, 278, 290, 291, 308, 311, 320, 327, 328, 329, 337, 340, 344, 348, 352, 362, 364, 372, 374, 380, 381, 390, 392, 407, 408, 409, 415, 419, 430, 430, 440, 440, 447, 450, 457, 461, 465, 470, 487, 494, 495, 498, 505, 506, 521, 531, 540, 559, 576, 583, 588, 594, 594, 619, 629, 633, 652, 661], "q = (1, 0, 1/2)": [104, 104, 110, 110, 118, 118, 124, 124, 132, 132, 146, 146, 161, 161, 172, 172, 177, 177, 184, 184, 202, 202, 215, 215, 225, 225, 237, 237, 243, 243, 255, 255, 276, 276, 288, 288, 315, 315, 322, 322, 330, 330, 340, 340, 349, 349, 359, 359, 369, 369, 375, 375, 381, 381, 393, 393, 402, 402, 417, 417, 431, 431, 442, 442, 449, 449, 458, 458, 479, 479, 491, 491, 496, 496, 503, 503, 515, 515, 562, 562, 581, 581, 591, 591, 613, 613, 625, 625, 655, 655]}, "dispersion_cm-1": {"(ζ, 0, 0)": {"ζ = 0": [0, 0, 0, 90, 99, 105, 112, 122, 124, 132, 145, 149, 154, 181, 185, 186, 189, 194, 194, 198, 205, 207, 216, 219, 222, 227, 229, 241, 248, 249, 253, 257, 259, 275, 283, 291, 311, 311, 314, 319, 320, 325, 327, 336, 343, 349, 357, 357, 368, 369, 374, 379, 394, 396, 404, 405, 412, 415, 418, 426, 431, 435, 436, 441, 450, 465, 467, 477, 478, 488, 494, 503, 509, 511, 517, 522, 528, 531, 533, 536, 542, 553, 562, 568, 582, 585, 646, 672, 680, 730], "ζ = 1/2*": [59, 67, 100, 103, 103, 113, 113, 126, 131, 137, 145, 156, 160, 161, 171, 177, 179, 188, 190, 196, 204, 207, 212, 213, 220, 224, 238, 242, 244, 255, 256, 258, 267, 268, 287, 288, 312, 313, 314, 322, 324, 326, 331, 337, 340, 349, 354, 363, 365, 373, 378, 380, 387, 394, 395, 405, 410, 412, 418, 418, 426, 436, 437, 447, 449, 454, 464, 470, 473, 476, 489, 492, 502, 503, 511, 514, 525, 530, 541, 551, 558, 576, 578, 579, 589, 595, 629, 661, 663, 700], "ζ = 1": [98, 101, 109, 110, 120, 124, 129, 134, 136, 139, 142, 143, 151, 161, 164, 165, 172, 172, 184, 192, 201, 207, 211, 217, 220, 229, 231, 242, 246, 246, 254, 269, 275, 278, 290, 291, 308, 311, 320, 327, 328, 329, 337, 340, 344, 348, 352, 362, 364, 372, 374, 380, 381, 390, 392, 407, 408, 409, 415, 419, 430, 430, 440, 440, 447, 450, 457, 461, 465, 470, 487, 494, 495, 498, 505, 506, 521, 531, 540, 559, 576, 583, 588, 594, 594, 619, 629, 633, 652, 661]}, "(0, ζ, 0)": {"ζ = 0": [0, 0, 0, 90, 99, 105, 112, 122, 124, 132, 147, 149, 153, 183, 184, 187, 187, 193, 196, 198, 207, 209, 212, 217, 224, 225, 231, 244, 246, 251, 251, 257, 258, 275, 282, 293, 311, 311, 318, 319, 323, 325, 333, 335, 345, 348, 350, 357, 358, 369, 375, 381, 395, 395, 404, 405, 414, 416, 425, 427, 428, 435, 435, 441, 462, 463, 468, 478, 478, 490, 494, 495, 510, 511, 516, 524, 525, 529, 534, 536, 545, 559, 563, 566, 577, 585, 629, 671, 681, 730], "ζ = 1/2*": [85, 96, 98, 109, 116, 119, 127, 131, 133, 137, 144, 149, 152, 158, 160, 165, 175, 177, 181, 185, 196, 204, 214, 225, 230, 230, 237, 242, 248, 251, 257, 265, 269, 273, 278, 298, 314, 318, 322, 325, 333, 333, 339, 347, 348, 350, 353, 357, 359, 367, 369, 375, 381, 388, 391, 401, 406, 410, 414, 419, 429, 435, 442, 448, 453, 455, 458, 464, 468, 478, 484, 493, 494, 498, 505, 508, 513, 517, 537, 565, 571, 578, 580, 598, 599, 612, 632, 645, 649, 658], "ζ = 1": [98, 101, 109, 110, 120, 124, 129, 134, 136, 139, 142, 143, 151, 161, 164, 165, 172, 172, 184, 192, 201, 207, 211, 217, 220, 229, 231, 242, 246, 246, 254, 269, 275, 278, 290, 291, 308, 311, 320, 327, 328, 329, 337, 340, 344, 348, 352, 362, 364, 372, 374, 380, 381, 390, 392, 407, 408, 409, 415, 419, 430, 430, 440, 440, 447, 450, 457, 461, 465, 470, 487, 494, 495, 498, 505, 506, 521, 531, 540, 559, 576, 583, 588, 594, 594, 619, 629, 633, 652, 661]}, "(0, 0, ζ)": {"ζ = 0": [0, 0, 0, 90, 99, 106, 112, 122, 124, 132, 145, 151, 155, 181, 185, 185, 187, 194, 195, 198, 205, 210, 215, 216, 222, 225, 229, 243, 248, 251, 254, 257, 258, 275, 291, 298, 311, 312, 314, 319, 320, 325, 327, 337, 343, 346, 349, 357, 357, 368, 374, 378, 382, 396, 399, 404, 412, 415, 423, 426, 435, 435, 437, 450, 454, 464, 465, 468, 478, 489, 494, 503, 511, 511, 517, 519, 528, 531, 534, 536, 545, 557, 563, 568, 585, 585, 670, 680, 721, 730], "ζ = 1/4*": [30, 32, 54, 80, 86, 106, 111, 127, 129, 134, 146, 148, 153, 156, 182, 184, 188, 189, 195, 198, 211, 212, 216, 220, 226, 226, 235, 244, 247, 252, 255, 257, 258, 270, 289, 295, 311, 312, 314, 314, 322, 329, 332, 337, 347, 347, 350, 358, 359, 368, 375, 377, 381, 390, 394, 400, 413, 415, 425, 426, 434, 434, 443, 450, 456, 465, 468, 471, 476, 488, 490, 498, 510, 510, 517, 520, 532, 534, 535, 538, 544, 554, 564, 567, 585, 585, 671, 679, 725, 732], "ζ = 1/2": [58, 58, 61, 61, 104, 104, 109, 109, 133, 133, 142, 142, 149, 149, 182, 182, 190, 190, 196, 196, 212, 212, 219, 219, 227, 227, 245, 245, 248, 248, 257, 257, 261, 261, 289, 289, 310, 310, 313, 313, 328, 328, 338, 338, 347, 347, 358, 358, 366, 366, 374, 374, 384, 384, 392, 392, 415, 415, 426, 426, 433, 433, 449, 449, 460, 460, 474, 474, 479, 479, 491, 491, 508, 508, 519, 519, 534, 534, 540, 540, 546, 546, 566, 566, 585, 585, 675, 675, 731, 731]}}, "density_of_states": {"bin_width_cm-1": 40, "percent_of_modes": [0, 1, 6, 8, 8, 8, 7, 5, 10, 9, 7, 8, 8, 3, 6, 2, 3, 0, 0]}, "mean_frequency_cm-1": 347, "mean_frequency_by_element_cm-1": {"Y": 193, "Ti": 283, "O": 419}, "debye_temperature_of_the_mean_frequency_K": 665, "widest_gap_cm-1": 9, "branch_groups": [{"branches": 36, "range_cm-1": [0, 299], "kinetic_energy_percent": {"Y": 45, "Ti": 31, "O": 24}}, {"branches": 54, "range_cm-1": [308, 732], "kinetic_energy_percent": {"O": 84, "Ti": 13}}], "zero_point_energy_meV_per_atom": 64.5, "vibrational_free_energy_meV_per_atom": {"50 K": 64, "100 K": 63, "200 K": 55, "298 K": 40, "600 K": -43, "1000 K": -209}, "vibrational_entropy_J_per_K_mol_atoms": {"50 K": 0.8, "100 K": 3.7, "200 K": 11.4, "298 K": 18.4, "600 K": 33.6, "1000 K": 45.8}, "isochoric_heat_capacity_J_per_K_mol_atoms": {"50 K": 2.1, "100 K": 7.1, "200 K": 15.3, "298 K": 19.4, "600 K": 23.3, "1000 K": 24.3}, "isochoric_specific_heat_at_298_K_J_per_g_K": 0.526, "mean_on_site_force_constant_N_per_m": {"Y": 239, "Ti": 284, "O": 182}, "rms_displacement_along_one_axis_at_298_K_Å": {"Y": 0.064, "Ti": 0.069, "O": 0.075}, "rms_displacement_along_one_axis_at_0_K_Å": {"Y": 0.035, "Ti": 0.04, "O": 0.054}, "rms_displacement_by_axis_at_298_K_Å": {"Y": {"a": 0.06, "b": 0.061, "c": 0.072}, "Ti": {"a": 0.072, "b": 0.076, "c": 0.056}, "O": {"a": 0.075, "b": 0.077, "c": 0.072}}}, "measured": ["Measured on YTiO3 (Pnma): highest zone-centre phonon 650 cm⁻¹ (single crystal, 80 K, polarized Raman scattering)."], "ground_state": {"method": "r²SCAN+U", "program": "dft", "energy_above_hull_meV_per_atom": 43, "magnetic_order": "antiferromagnetic", "kind_of_order_is_decided_in_this_method": false}, "notes_on_the_results": {"notes": ["The optical frequencies at Γ are without the shift of the longitudinal modes, which takes none above the highest.", "The zone's boundary is listed only where a wave doubles the cell. The softest mode there has 55% of its kinetic energy on Y, 23% on Ti and 22% on O, and moves the atoms mostly along b.", "The forces are those of its calculated antiferromagnetic order at 0 K.", "Its d or f orbitals are ordered, and how its modes split depends on which of their states the search found.", "The remaining notes are on the crystal's structure and ground state.", "The crystal's relaxation began in space group P6_3cm with 30 atoms in the primitive cell, and didn't keep that symmetry.", "The crystal lies 43 meV per atom above another structure of this formula, a measured one (COD 2101923) in space group Pnma.", "The magnetic order is undecided, since the lowest states are too close to rank with confidence."]}, "run_times": {"this_property": ["r²SCAN+U single point, 409 runs (spin-polarised): from 2.5 min (30 atoms, 192 k-points) to 29 min (60 atoms, 96 k-points) on 16 vCPUs, summing to 60 h.", "PBEsol+U single point, 3 runs (30 atoms, spin-polarised): from 23 s (32 k-points) to 64 s (96 k-points) on 16 vCPUs, summing to 1.9 min.", "PBEsol+U search for the lowest filling of the orbitals (30 atoms, 9 k-points, spin-polarised, light settings): 1.8 min on 4 vCPUs (AMD EPYC).", "PBEsol+U relaxation (30 atoms, 32 k-points, spin-polarised, 9 steps): 3.2 min on 16 vCPUs (Intel Xeon).", "PBEsol+U single point with band energies, 3 runs (30 atoms, 96 k-points, spin-polarised): from 59 s (bands at 30 k-points) to 2.4 min (bands at 70 k-points) on 16 vCPUs, summing to 5.7 min.", "PBEsol+U DFPT permittivity and Born charges with their ground state (30 atoms, 50 k-points, further k-points of its own for the field's response, spin-polarised): 12 min on 16 vCPUs (Intel Xeon).", "phonopy, phonon spectrum and thermal properties from given force constants (30 atoms): 25 s on 4 vCPUs (Intel Xeon).", "phonopy, phonon density of states from given force constants (30 atoms): 10 s on 4 vCPUs (Intel Xeon).", "phonopy, phonon dispersion from given force constants (30 atoms): 3 s on 4 vCPUs (Intel Xeon).", "Together these used 974 vCPU-hours."]}}